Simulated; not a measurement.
{"formula": "YNiP", "space_group": "P-6m2", "property": "optical response and colour of a metal", "method": {"name": "r²SCAN", "program": "dft", "known_error": "In our tests on 21 metals, its reflectance near 633 nm missed the measured one by 4 percentage points in the median, but by 19 to 28 in copper, TiN and AuAl₂, and in an earlier test by 38 in VN."}, "notes": ["The spectrum is that of independent particles, without local fields or spin–orbit coupling. The free electrons' damping isn't calculated, but taken as 0.1 eV. The transitions between bands are smeared by 0.1 eV, and their lifetimes, which would smooth peaks and dips, are left out.", "A reflectance is a flat surface's at normal incidence, and the colour is that of its mirror reflection in daylight. They and ε are means over polarisations. The film is free-standing and has that mean ε, and the sunlight is AM1.5G. The sphere is far smaller than the wavelength, and a value for a range is a mean over photon energy.", "The lowest plasmon is taken as the first energy at which ε₁ rises through zero with an ε₂ under 2, or under 5 if that zero is sharp. The strongest peak of energy loss can lie far higher. Over 8 eV ε₁ often grazes zero, so the plasmon can be many eV wide, and another zero could have counted. Its energy hasn't been tested against measurement."], "structure": {"cell": {"a": 3.868, "c": 11.698}, "sites": [["Y", "1a", 0, 0, 0], ["Y", "2g", 0, 0, 0.3328], ["Ni", "1d", "1/3", "2/3", 0.5], ["Ni", "2i", "2/3", "1/3", 0.162], ["P", "1f", "2/3", "1/3", 0.5], ["P", "2h", "1/3", "2/3", 0.1692]], "relaxed_in": "r²SCAN", "starting_structure": "a calculated one from the Alexandria database"}, "values": {"unscreened_plasma_energy_of_free_electrons_eV": 3.43, "least_unscreened_plasma_energy_over_polarisations_eV": 1.66, "polarisation_of_plasmon_and_onset": "across c", "lowest_plasmon_eV": 16.99, "interband_onset_eV": null, "reflectance_percent": {"450 nm": 31, "550 nm": 35, "633 nm": 53, "650 nm": 54}, "permittivity_at_633_nm": {"ε1": -1.3, "ε2": 11}, "interband_ε2": {"0.5 eV": 39, "0.75 eV": 13, "1 eV": 20, "1.25 eV": 13, "1.5 eV": 13, "2 eV": 10, "3 eV": 6.4, "5 eV": 8.6}, "plasmonic_quality_−ε1/ε2_at_633_nm": 0.11, "colour_CIELAB": {"L*": 69, "a*": 11, "b*": 10, "C*": 15}, "sunlight_absorbed_by_an_opaque_piece_percent": 53, "daylight_through_a_10_nm_film_percent": 45, "width_of_hyperbolic_range_eV": 0.0, "absorption_of_a_small_sphere_in_water_um2_per_um3": {"400 to 700 nm": 21, "700 to 1350 nm": 7.7}, "mean_interband_ε2_from_800_to_2500_nm": 17}, "ground_state": {"method": "r²SCAN", "program": "dft", "energy_above_hull_meV_per_atom": 0, "magnetic_order": "none"}, "notes_on_the_results": {"notes": ["The free electrons' plasma energy is 3.43 eV (4.0 across c and 1.7 along c). The plasmon is given for light polarised across c, where the crystal conducts best. That polarisation's ε₁ first rises through zero at 1.39 eV, but with an ε₂ of 14 that is too damped to count as a plasmon. The lowest zero that is sharp, or has little loss, is the plasmon at 16.99 eV.", "Up to 8 eV, the mean ε₂ of the transitions between bands has local peaks of 16 at 1.7 eV, 10 at 4.4 eV and 8.9 at 7.0 eV. For light polarised across c, the ε₂ of the transitions between bands is already over 1 at 0.3 eV, the lowest energy that is looked at, so no onset is given. A clear window, in which it stays under 1 just above the plasmon, is looked for only where the plasmon lies under 5 eV.", "At 633 nm, by axis, ε is −5.7 + 9.0i across c and 7.6 + 16i along c. Depending on the polarisation, it reflects 57% across c and 45% along c, a contrast of 13 points by the unrounded values.", "Between 0.5 and 5 eV, a small sphere of it in water absorbs with its most prominent peak at 2.14 eV, where its cross-section for each volume is 28 μm² per μm³ and ε is −1.7 + 6.0i for the polarisation that absorbs most. By 5 eV that cross-section has risen further, to 42. The sphere's plasmon needs ε₁ near −3.5 and a small ε₂.", "From 1.66 eV to 2.23 eV, ε₁ is negative for one polarisation and positive for another, and that is the widest of several such stretches. But to count as hyperbolic it has to be larger in size than ε₂ in both, and no such range is 0.05 eV wide. Within that stretch it comes nearest at 1.90 eV, where ε is −6.8 + 11i across c and 9.1 + 15i along c."]}, "run_times": {"this_property": ["r²SCAN single point with independent-particle optics (9 atoms, 484 k-points, 129 bands, k·p interpolation between the k-points): 2.1 min on 4 vCPUs (Intel Xeon)."]}}